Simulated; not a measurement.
{"formula": "Nb6MnSn", "space_group": "Pm-3", "property": "magnetocrystalline anisotropy and orbital moments", "method": {"name": "r²SCAN with spin–orbit coupling, by second variation with a local stand-in for r²SCAN's exchange–correlation kernel in the spins' response", "program": "dft", "known_error": "We haven't tested its orbital moments against measurements."}, "notes": ["Orbital moments are means over a site's atoms, within atomic spheres, in second variation, and positive where parallel to the atom's spin.", "The finest k-mesh has 250 points, with 88 empty bands and a smearing of 0.1 eV.", "The remaining notes are on the crystal's structure and ground state.", "r²SCAN can give a metal moments that are too large, or that the real one lacks, and can choose the wrong order."], "values": {"anisotropy_constant_MJ_per_m3": null, "spin_magnetisation_T": 0.09, "orbital_moments_μB": {"spins along a": {"Nb": -0.008, "Mn": -0.004}}}, "structure": {"cell": {"a": 5.237}, "sites": [["Nb", "6f", 0.2418, 0, 0.5], ["Mn", "1a", 0, 0, 0], ["Sn", "1b", 0.5, 0.5, 0.5]], "relaxed_in": "r²SCAN", "starting_structure": "a calculated one from the Alexandria database"}, "ground_state": {"method": "r²SCAN", "program": "dft", "energy_above_hull_meV_per_atom": 14, "magnetic_order": "ferromagnetic"}, "notes_on_the_results": {"notes": ["Spin–orbit coupling is added to the collinear state by second variation. In r²SCAN the spin moments within atomic spheres are Nb −0.22, Mn 3.44 μB.", "The crystal and its order are cubic, so to second order in the coupling no direction is favoured. The fourth-order constant that is left isn't calculated. In a metal it is usually some hundredths of a MJ/m³, but can be much more where an atom has a large orbital moment."]}, "run_times": {"this_property": ["r²SCAN single point with force-theorem magnetic anisotropy (8 atoms, 250 k-points, spin-polarised): 44 s on 4 vCPUs (AMD EPYC)."]}}